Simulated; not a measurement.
{"material": "P3₁21 IrGe₄(10-11) on Pm-3m NiAl(110)", "family": "joints between two conductors", "design": {"substrate": "NiAl", "film": "IrGe4", "fit": 1}, "method": "One abrupt interface between two stoichiometric slabs in vacuum, at 0 K, with the film strained to the substrate. Indices are on the axes of each space group's standard setting. Each crystal was relaxed beforehand in r²SCAN+rVV10 in VASP. The learned potential PET-MAD ranked its faces and endings, and with D3 chose the arrangement, and but for magnetic metals and some other magnets set the film's thinning and inner displacements and each slab's far face, which DFT holds as they are. r²SCAN+rVV10 in our DFT code (PAW, 480 eV, dipole correction) relaxed up to 6 Å on each side of the interface, and the same atoms of each slab alone, for up to three pairs of endings. The values are those of the pair with the highest work of separation less the cost of its two cuts, which is the potential's less what the bare slabs gain in DFT.", "check_against_measurements": {"summary": "The works were compared with published values for 30 pairs. The 6 pairs of solid elements, whose values rest on estimated surface energies, were 0.27 J/m² off (root mean square), but the 24 of a metal on a carbide, nitride or boride, mostly measured as liquid drops and then raised by 28% (the median by which the solid metals' calculated surface energies exceed their liquids' measured surface tensions), were 1.3 J/m² too high on average, and their differences hardly beat predicting none (1.15 against 1.26 J/m²). The work functions of 41 faces, nearly all of elements, were 0.31 eV off, and 0.11 eV too low on average. Works between other compounds, and the distance, are unchecked. About a fifth of the library was added after this comparison: most of its magnets, ordered alloys and semimetals, every crystal of over 24 atoms, and those with Pr, Nd or a noble gas.", "properties": {"work of separation": {"bar": "missed, with an error in a change of 1.18 J/m², against a bar of 0.45 and 1.44 for predicting no change", "least_change_taken_as_resolved": "1.45 J/m²"}, "contact potential": {"bar": "missed, with an error in a change of 0.41 eV, against a bar of 0.30 and 0.82 for predicting no change", "least_change_taken_as_resolved": "0.45 eV"}}}, "warnings": ["Nothing tests how far the two crystals would react in time, or whether this interface could be grown. Other faces, endings or oxygen contents can give very different values."], "substrate": {"formula": "NiAl", "space_group": "Pm-3m", "lattice_lengths_A": [2.857, 2.857, 2.857], "face": "(110)", "cells_in_the_ending": 1, "outer_planes_before_relaxing": "NiAl, NiAl at 2.0 Å", "on_the_relaxed_bare_face": "each element's outermost atom lies at a depth of 0.0 Å for Al and 0.2 Å for Ni", "bare_work_function_eV": 4.92}, "film": {"formula": "IrGe4", "space_group": "P3_121", "lattice_lengths_A": [6.206, 6.206, 7.779], "face": "(10-11)", "cells_in_the_ending": 1, "outer_planes_before_relaxing": "Ge₃, Ge at 0.5 Å, Ir₃ at 1.1 Å, Ge at 1.7 Å", "on_the_relaxed_bare_face": "each element's outermost atom lies at a depth of 0.0 Å for Ge and 1.1 Å for Ir", "note": "The lattice lengths are the unstrained crystal's, and the bare levels the strained film's.", "bare_work_function_eV": 4.64}, "fit": "2 cells of IrGe₄(10-11) on 10 of NiAl(110), with [11-2-3] along [1-11], in 115.5 Å² and 210 atoms; the film is strained by +1.6% and −3.1% in the plane and +0.6% along its normal", "values": {"work_of_separation_J_per_m2": 2.14, "shortest_distance_across_A": 2.3, "contact_potential_eV": -0.28}, "standard_errors": {}, "definitions": {"work_of_separation_J_per_m2": "The energy to part the interface into two relaxed slabs, with the film still strained.", "shortest_distance_across_A": "The shortest distance between an atom of the substrate and one of the film.", "contact_potential_eV": "The film's work function less the substrate's, on the bare faces that join."}, "search": ["the learned potential PET-MAD, with D3's dispersion, relaxed 32 placings of 2 pairs of endings, and has a work of separation of 2.13 J/m² for this one", "NiAl ends, before relaxing and in one cell of its face, in NiAl, NiAl at 2.0 Å", "IrGe₄ ends, before relaxing and in one cell of its face, in Ge₃, Ge at 0.5 Å, Ir₃ at 1.1 Å, Ge at 1.7 Å", "IrGe₄ is chiral, and the search may have laid it in either hand"], "other_endings": ["in the same DFT with IrGe₄ ending in Ge₄, Ge₃ at 1.2 Å, Ge at 1.6 Å, Ir₃ at 2.2 Å, which ranks 0.31 J/m² behind: contact potential −0.12 eV and work of separation 1.83 J/m², with a bare work function of 4.79 eV for IrGe₄ and Ge–Ni nearest across (its joined cell's furthest atom, of Ni, moved 1.09 Å)"], "bonding": "shortest distance across 2.30 Å (Ge–Ni, the film's atom first); contacts within 1.17 times their covalent radii and 0.7 Å of both atoms' shortest: Ge–Ni 9.5 per nm² at 2.30–2.53 Å, Ge–Al 10.4 per nm² at 2.45–2.81 Å, Ir–Al 3.5 per nm² at 2.71–2.82 Å, Ir–Ni 4.3 per nm² at 2.81–3.08 Å", "structure": {"cell_A": [[5.714, 8.082, 0.0], [-11.429, 4.041, 0.0], [0.0, 0.0, 38.4]], "symbols": "Ni Al Ni Al Ni Al Ni Al Ni Al Ni Al Ni Al Ni Al Ni Al Ni Al Ni Al Ni Al Ni Al Ni Al Ni Al Ni Al Ni Al Ni Al Ni Al Ni Al Ni Al Ni Al Ni Al Ni Al Ni Al Ni Al Ni Al Ni Al Ni Al Ni Al Ni Al Ni Al Ni Al Ni Al Ni Al Ni Al Ni Al Ni Al Ni Al Ni Al Ni Al Ni Al Ni Al Ni Al Ni Al Ni Al Ni Al Ni Al Ni Al Ni Al Ni Al Ni Al Ni Al Ni Al Ni Al Ni Al Ni Al Ni Al Ni Al Ni Al Ge Ge Ge Ge Ge Ge Ge Ge Ir Ir Ir Ge Ge Ge Ge Ge Ge Ge Ge Ge Ge Ge Ge Ir Ir Ir Ge Ge Ge Ge Ge Ge Ge Ge Ge Ge Ge Ge Ir Ir Ir Ge Ge Ge Ge Ge Ge Ge Ge Ge Ge Ge Ge Ir Ir Ir Ge Ge Ge Ge Ge Ge Ge Ge Ge Ge Ge Ge Ir Ir Ir Ge Ge Ge Ge Ge Ge Ge Ge Ge Ge Ge Ge Ir Ir Ir Ge Ge Ge Ge", "substrate_atoms": 120, "positions_from_the_learned_potential_A": [[-8.57, 6.06, 7.2], [-7.14, 4.04, 7.06], [-8.57, 4.04, 9.18], [-7.14, 6.06, 9.12], [-8.57, 6.06, 11.15], [-7.14, 4.04, 11.15], [-8.56, 4.04, 13.14], [-7.14, 6.07, 13.17], [-8.57, 6.04, 15.23], [-7.12, 4.06, 15.11], [-8.55, 4.08, 17.02], [-7.09, 6.1, 17.32], [-5.71, 6.06, 7.2], [-4.29, 4.04, 7.06], [-5.72, 4.04, 9.18], [-4.29, 6.06, 9.12], [-5.71, 6.06, 11.15], [-4.29, 4.04, 11.15], [-5.69, 4.06, 13.15], [-4.27, 6.07, 13.18], [-5.69, 6.09, 15.21], [-4.27, 4.08, 15.18], [-5.75, 4.05, 17.08], [-4.3, 6.09, 17.28], [-5.71, 10.1, 7.2], [-4.29, 8.09, 7.06], [-5.72, 8.08, 9.18], [-4.29, 10.1, 9.12], [-5.71, 10.1, 11.15], [-4.29, 8.08, 11.15], [-5.72, 8.08, 13.16], [-4.3, 10.1, 13.14], [-5.76, 10.09, 15.13], [-4.27, 8.09, 15.16], [-5.76, 8.11, 17.07], [-4.3, 10.21, 17.04], [-2.86, 6.06, 7.2], [-1.43, 4.04, 7.06], [-2.86, 4.04, 9.18], [-1.43, 6.06, 9.12], [-2.86, 6.06, 11.15], [-1.43, 4.04, 11.15], [-2.85, 4.05, 13.17], [-1.43, 6.06, 13.18], [-2.83, 6.09, 15.25], [-1.44, 4.07, 15.22], [-2.92, 4.1, 17.21], [-1.42, 6.09, 17.43], [-2.86, 10.1, 7.2], [-1.43, 8.09, 7.06], [-2.86, 8.08, 9.18], [-1.43, 10.1, 9.12], [-2.86, 10.1, 11.15], [-1.43, 8.08, 11.15], [-2.84, 8.09, 13.16], [-1.4, 10.1, 13.15], [-2.85, 10.1, 15.1], [-1.41, 8.09, 15.18], [-2.85, 8.12, 17.16], [-1.5, 10.13, 17.08], [0.0, 2.02, 7.2], [-10.0, 4.04, 7.06], [5.71, 8.08, 9.18], [1.43, 2.02, 9.12], [0.0, 2.02, 11.15], [-10.0, 4.04, 11.15], [5.7, 8.08, 13.13], [-9.99, 6.06, 13.16], [0.02, 2.0, 15.17], [-10.0, 4.04, 15.08], [-5.71, 12.12, 16.98], [-9.99, 6.04, 17.33], [0.0, 6.06, 7.2], [1.43, 4.04, 7.06], [-0.0, 4.04, 9.18], [1.43, 6.06, 9.12], [0.0, 6.06, 11.15], [1.43, 4.04, 11.15], [-0.01, 4.03, 13.19], [1.41, 6.05, 13.18], [-0.04, 6.06, 15.24], [1.41, 4.01, 15.2], [-0.02, 4.03, 17.24], [1.48, 5.93, 17.08], [-5.71, 2.02, 7.2], [1.43, 8.09, 7.06], [-0.0, 8.08, 9.18], [-4.29, 2.02, 9.12], [0.0, 10.1, 11.15], [1.43, 8.08, 11.15], [0.01, 8.08, 13.17], [-4.29, 2.03, 13.15], [-5.67, 2.04, 15.2], [1.44, 8.08, 15.2], [0.03, 8.15, 17.16], [-4.26, 2.08, 17.27], [2.86, 6.06, 7.2], [-7.14, 8.09, 7.06], [2.86, 4.04, 9.18], [4.28, 6.06, 9.12], [2.86, 6.06, 11.15], [-7.14, 8.08, 11.15], [2.84, 4.03, 13.17], [4.27, 6.06, 13.14], [2.87, 6.06, 15.16], [-7.17, 8.07, 15.15], [-8.56, 8.02, 17.17], [4.26, 6.04, 17.25], [-2.86, 2.02, 7.2], [4.29, 8.09, 7.06], [2.86, 8.08, 9.18], [-1.43, 2.02, 9.12], [-2.86, 2.02, 11.15], [4.29, 8.08, 11.15], [2.84, 8.08, 13.16], [-1.43, 2.02, 13.17], [-2.89, 2.06, 15.15], [4.24, 8.08, 15.15], [2.85, 8.05, 17.28], [-1.42, 2.02, 17.03], [-3.78, 3.92, 31.29], [-5.28, 7.22, 31.34], [-2.03, 5.77, 30.83], [-2.62, 8.33, 31.2], [-5.93, 4.92, 30.11], [0.04, 9.33, 29.6], [-2.57, 1.71, 29.74], [1.1, 7.04, 29.46], [-0.45, 5.2, 28.82], [-4.39, 3.25, 28.8], [-2.26, 9.39, 28.71], [-2.28, 6.89, 28.48], [-2.1, 3.66, 27.85], [-4.42, 5.65, 27.9], [-6.65, 3.28, 27.69], [0.01, 6.22, 26.61], [-0.96, 8.75, 26.61], [2.08, 7.7, 26.6], [-4.38, 2.07, 26.57], [-2.4, 6.77, 25.44], [-1.95, 3.33, 25.34], [-4.75, 5.48, 25.32], [-6.62, 3.04, 25.02], [-2.35, 9.16, 24.45], [-0.6, 5.23, 24.37], [-4.22, 3.2, 24.29], [1.59, 8.82, 23.84], [-4.07, 7.65, 23.41], [-0.61, 7.61, 23.44], [-2.9, 5.17, 23.26], [-1.86, 10.23, 22.23], [-2.88, 2.76, 22.12], [-5.54, 3.68, 22.15], [-0.69, 4.1, 22.07], [1.4, 8.67, 21.21], [-3.83, 7.04, 20.92], [-1.11, 7.31, 20.98], [-2.91, 4.98, 19.63], [-4.28, 2.96, 20.05], [-2.52, 9.21, 20.08], [-0.47, 5.19, 19.84], [-6.0, 4.66, 19.41], [-0.26, 9.41, 19.26], [-2.46, 1.49, 19.25], [0.89, 7.13, 19.13], [-9.5, 5.94, 31.29], [0.44, 5.2, 31.34], [-7.74, 7.79, 30.83], [3.1, 6.31, 31.2], [-0.21, 2.9, 30.11], [-5.68, 11.35, 29.6], [-8.29, 3.73, 29.74], [-4.62, 9.06, 29.46], [-6.17, 7.22, 28.82], [-10.1, 5.28, 28.8], [3.46, 7.37, 28.71], [3.43, 4.87, 28.48], [-7.81, 5.68, 27.85], [1.29, 3.63, 27.9], [-0.93, 1.26, 27.69], [-5.71, 8.24, 26.61], [4.75, 6.73, 26.61], [-3.63, 9.72, 26.6], [-10.1, 4.09, 26.57], [3.31, 4.75, 25.44], [-7.67, 5.35, 25.34], [0.96, 3.46, 25.32], [-0.9, 1.02, 25.02], [3.37, 7.14, 24.45], [-6.32, 7.25, 24.37], [-9.94, 5.22, 24.29], [-4.14, 10.85, 23.73], [1.66, 5.6, 23.35], [-6.36, 9.62, 23.36], [-8.63, 7.19, 23.26], [3.9, 8.16, 22.22], [-8.65, 4.76, 22.08], [0.18, 1.66, 22.13], [-6.45, 6.1, 22.08], [-4.36, 10.63, 21.03], [1.89, 5.14, 20.78], [-6.7, 9.36, 20.83], [-8.64, 7.16, 19.54], [-10.02, 5.07, 20.01], [3.19, 7.23, 20.05], [-6.2, 7.09, 19.85], [-0.28, 2.79, 19.32], [-5.98, 11.56, 19.19], [-8.17, 3.55, 19.25], [-4.47, 8.48, 18.89]], "relaxed_positions_A": [[-8.57, 6.06, 7.2], [-7.14, 4.04, 7.06], [-8.57, 4.04, 9.18], [-7.14, 6.06, 9.12], [-8.57, 6.06, 11.15], [-7.14, 4.04, 11.15], [-8.56, 4.04, 13.16], [-7.13, 6.06, 13.18], [-8.55, 6.05, 15.25], [-7.12, 4.05, 15.14], [-8.56, 4.11, 17.07], [-7.09, 6.09, 17.32], [-5.71, 6.06, 7.2], [-4.29, 4.04, 7.06], [-5.72, 4.04, 9.18], [-4.29, 6.06, 9.12], [-5.71, 6.06, 11.15], [-4.29, 4.04, 11.15], [-5.68, 4.06, 13.18], [-4.27, 6.07, 13.21], [-5.69, 6.07, 15.25], [-4.27, 4.07, 15.23], [-5.76, 4.01, 17.14], [-4.35, 6.13, 17.35], [-5.71, 10.1, 7.2], [-4.29, 8.09, 7.06], [-5.72, 8.08, 9.18], [-4.29, 10.1, 9.12], [-5.71, 10.1, 11.15], [-4.29, 8.08, 11.15], [-5.71, 8.08, 13.15], [-4.3, 10.1, 13.16], [-5.77, 10.09, 15.16], [-4.28, 8.09, 15.18], [-5.78, 8.12, 17.08], [-4.31, 10.21, 17.02], [-2.86, 6.06, 7.2], [-1.43, 4.04, 7.06], [-2.86, 4.04, 9.18], [-1.43, 6.06, 9.12], [-2.86, 6.06, 11.15], [-1.43, 4.04, 11.15], [-2.86, 4.05, 13.17], [-1.44, 6.06, 13.21], [-2.86, 6.09, 15.33], [-1.47, 4.08, 15.24], [-2.99, 4.14, 17.37], [-1.42, 6.09, 17.43], [-2.86, 10.1, 7.2], [-1.43, 8.09, 7.06], [-2.86, 8.08, 9.18], [-1.43, 10.1, 9.12], [-2.86, 10.1, 11.15], [-1.43, 8.08, 11.15], [-2.85, 8.1, 13.17], [-1.4, 10.11, 13.16], [-2.85, 10.12, 15.13], [-1.44, 8.09, 15.21], [-2.89, 8.13, 17.22], [-1.53, 10.11, 17.13], [0.0, 2.02, 7.2], [-10.0, 4.04, 7.06], [5.71, 8.08, 9.18], [1.43, 2.02, 9.12], [0.0, 2.02, 11.15], [-10.0, 4.04, 11.15], [5.69, 8.08, 13.14], [-9.99, 6.06, 13.17], [0.03, 2.03, 15.19], [-10.01, 4.06, 15.11], [-5.67, 12.17, 17.07], [-9.97, 6.1, 17.3], [0.0, 6.06, 7.2], [1.43, 4.04, 7.06], [-0.0, 4.04, 9.18], [1.43, 6.06, 9.12], [0.0, 6.06, 11.15], [1.43, 4.04, 11.15], [-0.02, 4.03, 13.19], [1.41, 6.05, 13.19], [-0.05, 6.06, 15.27], [1.41, 4.02, 15.2], [-0.04, 4.03, 17.24], [1.48, 5.92, 17.09], [-5.71, 2.02, 7.2], [1.43, 8.09, 7.06], [-0.0, 8.08, 9.18], [-4.29, 2.02, 9.12], [0.0, 10.1, 11.15], [1.43, 8.08, 11.15], [-0.01, 8.08, 13.2], [-4.3, 2.03, 13.16], [-5.68, 2.03, 15.24], [1.44, 8.07, 15.2], [0.03, 8.14, 17.17], [-4.25, 2.06, 17.25], [2.86, 6.06, 7.2], [-7.14, 8.09, 7.06], [2.86, 4.04, 9.18], [4.28, 6.06, 9.12], [2.86, 6.06, 11.15], [-7.14, 8.08, 11.15], [2.84, 4.03, 13.18], [4.27, 6.06, 13.15], [2.89, 6.06, 15.19], [-7.15, 8.07, 15.14], [-8.51, 8.03, 17.17], [4.24, 6.06, 17.26], [-2.86, 2.02, 7.2], [4.29, 8.09, 7.06], [2.86, 8.08, 9.18], [-1.43, 2.02, 9.12], [-2.86, 2.02, 11.15], [4.29, 8.08, 11.15], [2.84, 8.08, 13.16], [-1.44, 2.03, 13.18], [-2.91, 2.03, 15.15], [4.26, 8.08, 15.17], [2.87, 8.07, 17.26], [-1.44, 2.05, 17.01], [-3.75, 3.87, 31.26], [-5.25, 7.17, 31.3], [-2.0, 5.72, 30.79], [-2.59, 8.28, 31.16], [-5.9, 4.87, 30.08], [0.06, 9.28, 29.56], [-2.54, 1.65, 29.7], [1.12, 6.99, 29.43], [-0.43, 5.14, 28.78], [-4.36, 3.2, 28.76], [-2.23, 9.34, 28.67], [-2.26, 6.84, 28.44], [-2.07, 3.61, 27.81], [-4.4, 5.6, 27.86], [-6.62, 3.22, 27.65], [0.04, 6.16, 26.57], [-0.94, 8.7, 26.57], [2.11, 7.65, 26.56], [-4.36, 2.02, 26.54], [-2.37, 6.72, 25.4], [-1.92, 3.28, 25.31], [-4.72, 5.43, 25.28], [-6.59, 2.99, 24.98], [-2.32, 9.11, 24.42], [-0.58, 5.18, 24.33], [-4.2, 3.15, 24.25], [1.6, 8.76, 23.81], [-4.05, 7.61, 23.34], [-0.59, 7.56, 23.4], [-2.88, 5.15, 23.27], [-1.8, 10.14, 22.19], [-2.86, 2.78, 22.07], [-5.52, 3.64, 22.12], [-0.64, 4.05, 22.05], [1.49, 8.7, 21.17], [-3.83, 7.09, 20.88], [-1.14, 7.26, 20.95], [-2.88, 5.01, 19.73], [-4.24, 2.97, 19.93], [-2.47, 9.19, 20.0], [-0.46, 5.16, 19.79], [-6.0, 4.63, 19.46], [-0.2, 9.37, 19.25], [-2.41, 1.44, 19.24], [0.9, 7.11, 19.16], [-9.47, 5.89, 31.26], [0.46, 5.15, 31.3], [-7.72, 7.74, 30.79], [3.12, 6.26, 31.16], [-0.19, 2.85, 30.08], [-5.65, 11.3, 29.56], [-8.26, 3.68, 29.7], [-4.59, 9.01, 29.43], [-6.14, 7.16, 28.78], [-10.08, 5.22, 28.76], [3.48, 7.32, 28.67], [3.46, 4.82, 28.44], [-7.79, 5.63, 27.81], [1.32, 3.58, 27.86], [-0.91, 1.2, 27.65], [-5.68, 8.19, 26.57], [4.78, 6.68, 26.57], [-3.6, 9.67, 26.56], [-10.07, 4.04, 26.54], [3.34, 4.7, 25.4], [-7.64, 5.3, 25.31], [0.99, 3.41, 25.28], [-0.88, 0.97, 24.98], [3.39, 7.09, 24.42], [-6.29, 7.2, 24.33], [-9.91, 5.17, 24.25], [-4.11, 10.8, 23.73], [1.69, 5.57, 23.3], [-6.32, 9.57, 23.36], [-8.6, 7.16, 23.26], [3.96, 8.08, 22.18], [-8.64, 4.79, 22.02], [0.21, 1.62, 22.08], [-6.42, 6.05, 22.05], [-4.31, 10.61, 21.05], [1.88, 5.11, 20.78], [-6.75, 9.28, 20.85], [-8.63, 7.14, 19.53], [-10.01, 5.04, 19.88], [3.23, 7.16, 19.98], [-6.17, 7.06, 19.76], [-0.28, 2.76, 19.31], [-5.93, 11.42, 19.23], [-8.11, 3.54, 19.28], [-4.59, 8.69, 18.96]], "largest_force_eV_per_A": 0.075}, "run_times": ["structure search with the learned potential PET-MAD and D3 (210 atoms): 326 s on 16 vCPUs (AMD EPYC).", "r²SCAN+rVV10 relaxation of a slab in our DFT code, 5 runs (90 to 210 atoms): 171 to 1,538 s each on 16 vCPUs (Intel Xeon).", "r²SCAN+rVV10 single point of a slab in our DFT code, 2 runs (210 atoms): 502 to 852 s each on 60 vCPUs (Intel Xeon).", "r²SCAN+rVV10 single point of a slab in our DFT code, 3 runs (90 to 120 atoms): 115 to 235 s each on 16 vCPUs (Intel Xeon)."]}